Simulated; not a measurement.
{"material": "amorphous TiZrO₄ on Si", "family": "amorphous insulators on silicon, germanium and other cubic channels", "design": {"channel": "Si", "host": "Ti", "guest": "Zr", "share": 0.5, "nitrogen": 0}, "what": "band alignment of amorphous TiZrO₄ and Si(001), as the mean of 10 stacks", "method": "A stack is periodic, with two abrupt interfaces on Si(001), and has no native oxide, interlayer, hydrogen or fixed charge. The insulator has just enough extra anions to take the electrons of the faces' cut bonds. The insulator was melted and quenched between the faces by the learned potential PET-MAD, with every mass set to 25 u, under restraints that keep the channel whole, its back bonds free of anions, the anions apart and the film unpolarised. Then r²SCAN relaxed it for up to about eight steps at one k-point, with the channel's inner planes held, and lined up the two sides by the potentials at their atoms. The insulator's edges are medians over 6 cells of the glass alone, which PET-MAD quenched and r²SCAN relaxed. They are from PBE0 with 1/ε∞ of exact exchange, in one snapshot of PET-MAD's zero-point and 300 K vibrations. The channel's edges are HSE06's at r²SCAN's lattice, with the valence edge raised as spin–orbit coupling raises r²SCAN's. The code is our DFT code, but for the channel's lattice and spin–orbit shift and the glass's ε∞, which are VASP's. The optical permittivity is from r²SCAN in VASP.", "check_against_measurements": {"summary": "This method failed its check, against internal photoemission from one group on 12 channels and photoemission from seven groups on silicon. Between channels, a change in the insulator's conduction edge over the channel's valence edge was 0.68 eV off (root mean square), where 0.5 was allowed and predicting no change gives 0.70. A change of insulator was 0.69 eV off for electrons, against 0.64, and 0.87 for holes, against 0.92. Without silica, both were about twice as far off as predicting no change. Against internal photoemission, the conduction edges of insulators other than silica lay 0.5 eV too low on silicon, on average, and 0.5 eV too high on germanium. Barriers for holes were 0.7 eV too high on average, and Al₂O₃'s and HfO₂'s on silicon 0.9 to 2.3 eV too high. Nine of the alloy channels weren't compared, SiGe among them. The channel's gap, which the barrier for electrons subtracts, is unchecked, as are the density, the permittivity and the bonds.", "properties": {}}, "caveats": ["The potential feels no long-range field, and it sets where the ions near the interface end up, and so the interface's dipole. Melting eight pairs again in r²SCAN moved their mean barriers by up to 0.7 eV, and the standard errors leave that out.", "A stack has a gap if r²SCAN gives it over 0.3 eV at its one k-point. The others are averaged in, and the mean is unsound if they are the majority.", "By our own rule, a cell is partly crystallised if its cations' strongest Bragg peak is over half a perfect crystal's. Glassy ones have 0.15 to 0.4 of it, and some lie between.", "The hybrid's gaps of these glasses can miss those of real films by about 2 eV either way. Silica's is 9.9 eV against a measured 8.9 (Afanas'ev and Stesmans, 2000)."], "against_photoemission": "This very pair wasn't compared. In the check's TiO₂ on Si, the barrier for holes is 1.13 eV above one group's measured value. In the check's ZrO₂ on Si, the insulator's conduction edge over the channel's valence edge is 0.57 eV below the median of 3 series of measurements (whose values span 1.0 eV), and the barrier for holes is 0.30 eV above the median of 3 series of measurements (whose values span 0.6 eV). This design may miss by another amount.", "percent_of_stacks_with_a_gap": 70.0, "channel_gap_ev": 1.117, "values": {"electron_barrier_ev": 0.353, "hole_barrier_ev": 3.566, "insulator_gap_ev": 5.036, "density_g_cm3": 4.289, "optical_permittivity": 4.565}, "standard_errors_of_sampling": {"electron_barrier_ev": 0.077, "hole_barrier_ev": 0.083, "insulator_gap_ev": 0.093, "density_g_cm3": 0.051, "optical_permittivity": 0.06}, "standard_deviation_between_stacks_ev": 0.167, "with_the_glass_edges_from": {"r2scan": {"electron_barrier_ev": -0.406, "hole_barrier_ev": 2.833}, "hse06": {"electron_barrier_ev": 0.081, "hole_barrier_ev": 3.516}, "dielectric_dependent_pbe0_at_rest": {"electron_barrier_ev": 0.316, "hole_barrier_ev": 3.717}}, "partly_crystallised_but_counted_with_the_rest": {"stacks": "0 of 10", "cells_of_the_glass": "0 of 6"}, "definitions": "The barrier for holes is the channel's valence edge less the insulator's, and that for electrons is the insulator's conduction edge less the channel's. By our own rule, the glass's valence edge passes over one filled level for every 20 anions, which in oxides usually puts it 0.2 to 0.7 eV under the highest, and with nitrogen can put it further. Its conduction edge passes over up to as many empty levels that are spread over fewer than ten atoms.", "run_times": ["r²SCAN and HSE06 on the channel's crystal in our DFT code (8 atoms): 26 s on 16 vCPUs (Intel Xeon).", "melt, quench and vibrations of the glass with PET-MAD, 6 runs (102 atoms): 2,194 to 2,391 s each on 4 vCPUs (AMD EPYC).", "r²SCAN relaxation of the glass in our DFT code, 6 runs (102 atoms): 197 to 499 s each on 16 vCPUs (AMD EPYC, Intel Xeon).", "levels of the glass in our DFT code, once with HSE06 and twice with dielectric-dependent PBE0, 6 runs (102 atoms): 235 to 351 s each on 16 vCPUs (AMD EPYC, Intel Xeon).", "melt and quench of the insulator on the channel with PET-MAD, 10 runs (218 atoms): 536 to 1,252 s each on 16 vCPUs (AMD EPYC, Intel Xeon).", "r²SCAN relaxation of the stack in our DFT code, 10 runs (218 atoms): 169 to 551 s each on 16 vCPUs (AMD EPYC, Intel Xeon)."]}